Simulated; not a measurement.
{"formula": "Ba3SrY8Cu4O20", "space_group": "Pm", "property": "refractive index and optical absorption", "method": {"name": "r²SCAN by independent particles, moved to HSE06's gap, without excitons, local fields, phonons or spin–orbit coupling", "program": "dft", "known_error": "We have no test on magnets, and in our tests on 54 other crystals with direct gaps over 1.2 eV, it missed the refractive index measured below the gap by 3% on average."}, "notes": ["The onsets share the error of HSE06's gap. In our tests on nine magnetic oxides of copper, HSE06's gap was always wider than the measured one, by 1.4 eV on average.", "Coordinates of k are in the reciprocal axes of the conventional cell.", "The remaining notes are on the crystal's structure and ground state.", "r²SCAN can choose the wrong magnetic order, or give one to a crystal that really has none."], "caution": "Some of these results are doubtful; see the notes after them.", "values": {"refractive_index_at_long_wavelengths": 1.98, "electronic_permittivity": 3.94, "refractive_index_at_589_nm": 2.03, "refractive_index_at_589_nm_by_polarisation": {"along a": 1.97, "along b": 2.04, "along c": 2.07}, "birefringence_at_long_wavelengths": 0.076, "birefringence_at_589_nm": 0.098, "abbe_number": 28, "onset_of_direct_absorption_at_1_per_μm_eV": 3.75, "onset_above_band_gap_eV": 0.16, "onset_of_direct_absorption_at_10_per_μm_eV": 3.79, "direct_absorption_at_589_nm_per_μm": 0, "efficiency_of_an_ideal_solar_cell_0.5_μm_thick_by_direct_absorption_percent": 0.4}, "structure": {"cell": {"a": 7.142, "b": 5.646, "c": 12.116, "beta": 90.08}, "sites": [["Ba", "1a", 0, 0, 0], ["Ba", "1a", 0.364, 0, 0.5012], ["Ba", "1b", 0.5005, 0.5, 0.3114], ["Sr", "1b", 0.8535, 0.5, 0.8143], ["Y", "1a", 0.5371, 0, 0.832], ["Y", "1a", 0.5465, 0, 0.1175], ["Y", "1a", 0.8184, 0, 0.6199], ["Y", "1a", 0.828, 0, 0.3321], ["Y", "1b", 0.0347, 0.5, 0.481], ["Y", "1b", 0.0457, 0.5, 0.1927], ["Y", "1b", 0.3159, 0.5, 0.6952], ["Y", "1b", 0.3265, 0.5, 0.9791], ["Cu", "1a", 0.148, 0, 0.7465], ["Cu", "1a", 0.2148, 0, 0.2448], ["Cu", "1b", 0.6506, 0.5, 0.5688], ["Cu", "1b", 0.7155, 0.5, 0.0659], ["O", "1a", 0.5124, 0, 0.3057], ["O", "1a", 0.8528, 0, 0.8076], ["O", "1b", 0.0084, 0.5, 1.0005], ["O", "1b", 0.3503, 0.5, 0.5073], ["O", "2c", 0.0752, 0.2469, 0.6358], ["O", "2c", 0.0966, 0.2432, 0.3383], ["O", "2c", 0.2684, 0.242, 0.8387], ["O", "2c", 0.2857, 0.2454, 0.1329], ["O", "2c", 0.5821, 0.2582, 0.6814], ["O", "2c", 0.5981, 0.2584, 0.9724], ["O", "2c", 0.7663, 0.257, 0.474], ["O", "2c", 0.7864, 0.255, 0.178]], "relaxed_in": "r²SCAN", "starting_structure": "a calculated one from the Materials Project"}, "ground_state": {"method": "r²SCAN", "program": "dft", "energy_above_hull_meV_per_atom": 11, "magnetic_order": "ferrimagnetic"}, "notes_on_the_results": {"notes": ["Every transition is moved up by 2.12 eV, which makes the least direct gap 3.75 eV, as in HSE06. The band gap in HSE06 is 3.59 eV, and without phonons nothing is absorbed between the two.", "The transition across r²SCAN's least direct gap, at the zone-boundary point k = (0, 0.5, 0.5), is weak: its Kane energy 2|p|²/m is 0.10 eV, as a mean over polarisations. No transition at that point up to 3.0 eV higher has a mean Kane energy of 1 eV. But absorption is strong just above that gap, so the transition across the least direct gap doesn't describe the edge.", "The polarisations' onsets lie close together: their spread, from where one reaches 1 per μm to where all do, is 0.05 eV.", "Up to 11 eV, the mean ε₂, smoothed by 0.1 eV, has peaks of 2.2 at 3.9 eV and 0.83 at 5.1 eV.", "The shift exceeds the gap that it corrects, so the strength of the absorption near the edge is uncertain. Where that absorption is strong, the index is uncertain too, even at long wavelengths. In a magnet one shift for all transitions is crude, and those within an ion's own shell, which colour many such crystals, are missing.", "The remaining notes are on the crystal's structure and ground state.", "Its opposed Cu moments are equal, as in an antiferromagnet, and it counts as ferrimagnetic only because no symmetry relates their sites.", "Without a U, the gap in r²SCAN of a compound with moments on an open d shell can be several times too narrow."]}, "run_times": {"this_property": ["HSE06 single point with band energies (36 atoms, 18 k-points, bands at 8 k-points, spin-polarised): 2.0 min on 32 vCPUs (AMD EPYC).", "r²SCAN single point with independent-particle optics (36 atoms, 80 k-points, 40-point k-mesh for the optics, 328 bands, k·p interpolation between the k-points, spin-polarised): 4.0 min on 16 vCPUs (AMD EPYC).", "r²SCAN single point with independent-particle optics (36 atoms, 80 k-points, 1 k-point for the optics, 111 empty bands, spin-polarised): 2.9 min on 16 vCPUs (AMD EPYC).", "Together these used 2.9 vCPU-hours."]}}